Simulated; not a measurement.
{"formula": "Ti4AuC2S", "space_group": "P-6m2", "property": "Bader charges", "method": {"name": "r²SCAN, with Bader's analysis of the density", "program": "our DFT code", "known_error": "In our tests on over 100 crystals, our DFT code's and VASP's mean charges of an element differed by 0.01 e in the median, and by about 0.3 e at most, in perchlorates, where our DFT code's match a calculation with all the electrons."}, "notes": ["A Bader charge is not an oxidation state: in a salt it's usually smaller, and in an alloy it also counts how the atoms share the space.", "Our own script averages the atoms' charges, and gives any maximum of the density on a bond between two like atoms of a non-metal or metalloid to those atoms.", "Electrons between the atoms, as in an electride, count as an atom's unless the density has a maximum there.", "The values leave out spin–orbit coupling."], "caution": "The crystal's structure or ground state is in some doubt; see the notes after the results.", "values": {"mean_charges_e": {"Ti": 1.62, "Au": -1.11, "C": -2.04, "S": -1.29}, "mean_basin_volumes_Å3": {"Ti": 9.0, "Au": 24.4, "C": 13.4, "S": 18.4}}, "structure": {"cell": {"a": 3.136, "c": 12.384}, "sites": [["Ti", "2g", 0, 0, 0.3626], ["Ti", "2h", "1/3", "2/3", 0.1787], ["Au", "1a", 0, 0, 0], ["C", "2i", "2/3", "1/3", 0.2687], ["S", "1d", "1/3", "2/3", 0.5]], "relaxed_in": "r²SCAN", "starting_structure": "a calculated one from the Open Quantum Materials Database"}, "ground_state": {"method": "r²SCAN", "program": "our DFT code", "energy_above_hull_meV_per_atom": 24, "magnetic_order": "ferromagnetic", "kind_of_order_is_decided_in_this_method": false}, "notes_on_the_results": {"notes": ["The remaining notes are on the crystal's structure and ground state.", "The magnetic order is undecided, since the lowest states are too close to rank with confidence. DFT often gives a metal weak moments that the real one lacks, so this one's may not be real."]}, "run_times": {"this_property": ["Our DFT code, r²SCAN single point with Bader charges (8 atoms, 1,024 k-points, spin-polarised): 98 s on 4 vCPUs (Intel Xeon)."]}}